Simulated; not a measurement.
{"formula": "NiAl3", "space_group": "Pnma", "property": "lattice thermal conductivity", "of": {"temperature_K": 300}, "method": {"name": "the phonons' Boltzmann equation with three-phonon, four-phonon and isotope scattering but none by electrons, and wave-like tunnelling between branches, on forces from r²SCAN", "program": "The DFT code, phono3py 4.13 and FourPhonon 1.3, with our own scripts for the force constants", "known_error": "In our test on six metals, against the lattice's part in published calculations that have the electrons' scattering, three came within 15% and three were about 2 to 4 times too high, and four carbides and nitrides that we checked for their high values were 4 to 9 times too high."}, "notes": ["The conductivity is a mean over directions, for the perfect lattice as it is at 0 K, whether or not that survives to this temperature.", "The force constants were fitted to the forces in 86 randomly displaced supercells, without the long-range forces of Born charges, which need a gap.", "In r²SCAN the crystal has no gap, or one of under 0.1 eV. Heat that electrons carry, which is most of a good metal's, is left out, and so is their scattering of phonons. In our test, InAs, InSb and black phosphorus, whose calculated gaps are under 0.1 eV, came within 13% of their measured conductivities. Cu, TiC and θ-TaN came within 15% of the lattice's part in published calculations that have that scattering, but W was 4 times as high. Al was about 2 to 3.5 times as high as published even without it.", "The strongest bonds set the cubic forces' share, which says little of a loosely held atom.", "The carriers' medians are weighted by the heat that each mode carries, and that of the free path needn't be the product of the other two. These medians follow whichever modes still carry the heat, so more scattering can raise them.", "Branches are counted from the lowest at each wavevector.", "The phonons' mesh has 441 wavevectors, and a listed mode's share of the heat is that of all its equivalent wavevectors together. The modes nearest Γ also stand for the longer waves that the mesh misses, so their shares, and those of the lowest frequencies, depend on the mesh.", "Tunnelling between branches is in the conductivity, and is left out of the shares of the heat and of the medians. Tunnelling isn't calculated again for any figure in grains, with one isotope or without four-phonon scattering.", "The grains' walls are taken to scatter every phonon.", "The heat capacity and the diffusivity too are the vibrations' alone.", "The supercells' electrons are smeared by 0.2 eV, which weakens any anomaly that comes from the Fermi surface.", "Wavevectors q are in the reciprocal axes of the conventional cell."], "values": {"conductivity_W_per_m_K": 5.8, "conductivity_by_axis_W_per_m_K": {"a": 5.5, "b": 6.5, "c": 5.3}, "isotopically_pure_conductivity_W_per_m_K": 5.8, "conductivity_in_100_nm_grains_W_per_m_K": 4.1, "lattice_thermal_diffusivity_mm2_per_s": 2.3, "isochoric_heat_capacity_MJ_per_m3_K": 2.55, "heat_carriers": {"median_free_path_nm": 28, "median_speed_km_per_s": 3.9, "median_lifetime_ps": 7.0, "percent_of_heat_capacity_that_carries_half_the_heat": 0.71}, "frequency_below_which_heat_is_carried_cm-1": {"50%": 79, "90%": 202}, "percent_of_heat_by_frequency_cm-1": {"0 to 50": 23, "50 to 75": 21, "75 to 100": 19, "100 to 125": 11, "125 to 150": 5, "150 to 175": 5, "175 to 200": 4, "200 to 225": 5, "225 to 250": 2, "over 250": 4}, "percent_of_heat_by_branch": {"1": 21, "2": 23, "3": 28, "4": 2, "5": 1, "6": 1, "7 to 48": 23}, "modes_that_carry_the_most_heat": [{"branch": 3, "at": "q = (0, 1/7, 0)", "equivalent_wavevectors": 2, "frequency_cm-1": 49, "speed_km_per_s": 7.4, "lifetime_ps": 34, "percent_of_heat": 4.4}, {"branch": 3, "at": "q = (1/7, 0, 0)", "equivalent_wavevectors": 2, "frequency_cm-1": 50, "speed_km_per_s": 6.8, "lifetime_ps": 31, "percent_of_heat": 4.0}, {"branch": 3, "at": "q = (1/7, 1/7, 1/9)", "equivalent_wavevectors": 8, "frequency_cm-1": 91, "speed_km_per_s": 6.7, "lifetime_ps": 8.0, "percent_of_heat": 3.0}, {"branch": 3, "at": "q = (1/7, 1/7, 0)", "equivalent_wavevectors": 4, "frequency_cm-1": 70, "speed_km_per_s": 6.9, "lifetime_ps": 14, "percent_of_heat": 3.0}, {"branch": 3, "at": "q = (1/7, 0, 1/9)", "equivalent_wavevectors": 4, "frequency_cm-1": 78, "speed_km_per_s": 7.0, "lifetime_ps": 11, "percent_of_heat": 2.5}, {"branch": 3, "at": "q = (0, 1/7, 1/9)", "equivalent_wavevectors": 4, "frequency_cm-1": 75, "speed_km_per_s": 6.9, "lifetime_ps": 11, "percent_of_heat": 2.5}, {"branch": 3, "at": "q = (0, 0, 1/9)", "equivalent_wavevectors": 2, "frequency_cm-1": 55, "speed_km_per_s": 6.7, "lifetime_ps": 16, "percent_of_heat": 2.3}, {"branch": 2, "at": "q = (1/7, 1/7, 1/9)", "equivalent_wavevectors": 8, "frequency_cm-1": 53, "speed_km_per_s": 4.1, "lifetime_ps": 13, "percent_of_heat": 1.9}], "heat_capacity_weighted_anharmonic_linewidth_percent_of_frequency": 1.5, "cubic_forces_at_classical_thermal_displacements_percent_of_harmonic": 17, "four_phonon_percent_of_heat_carrying_phonons_scattering": 5, "tunnelling_percent_of_conductivity": 6}, "structure": {"cell": {"a": 6.587, "b": 7.306, "c": 4.761}, "sites": [["Ni", "4c", 0.1297, 0.25, 0.0559], ["Al", "4c", 0.4902, 0.25, 0.9159], ["Al", "8d", 0.1707, 0.5568, 0.8657]], "relaxed_in": "r²SCAN", "starting_structure": "a calculated one from the Materials Project"}, "ground_state": {"method": "r²SCAN", "program": "dft", "energy_above_hull_meV_per_atom": 0, "magnetic_order": "none"}, "notes_on_the_results": {"notes": ["The conductivity would be 5% higher without four-phonon scattering, and unchanged in the relaxation-time approximation.", "Our own correction for the longest sound waves, which phono3py's mesh samples poorly, gives 15% of the conductivity.", "A separate calculation of its harmonic spectrum, by frozen waves, found no imaginary mode at its own wavevectors."]}, "run_times": {"this_property": ["Drawing of randomly displaced supercells: 2 s on 4 vCPUs (Intel Xeon).", "r²SCAN single point, 90 runs: from 21 s (48 atoms, 24 k-points) to 4.4 min (80 atoms, 3×3×3 k-mesh) on 16 vCPUs, summing to 1.8 h.", "phono3py and FourPhonon, phonon Boltzmann transport with three-phonon scattering and randomly sampled four-phonon processes, after a fit of force constants to given forces (16 atoms, 441 three-phonon q-points): 2.9 min on 16 vCPUs (AMD EPYC).", "Together these used 30 vCPU-hours."]}}